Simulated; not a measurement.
{"formula": "Rb2OsI2Br4", "space_group": "Fmmm", "property": "electric field gradients and quadrupole couplings", "method": {"name": "r²SCAN+rVV10", "program": "dft", "known_error": "These runs use the DFT code's usual PAW data, as the ground state did."}, "notes": ["The gradients are for atoms at rest. Vzz is the tensor's principal value of largest size. A coupling is the size of eQVzz/h, for the isotope's tabulated quadrupole moment Q (Stone, IAEA, INDC(NDS)-0833, 2021). A site's number counts its element's sites in the structure's order.", "Spin–orbit coupling is left out, which can move the gradients at and beside Os and I. In our tests it moved some heavy elements' by next to nothing, and Bi's in Bi₂Se₃ by over half.", "We haven't compared a gradient at Os with measurement, so the known error doesn't cover it.", "The gradients are those of the magnetic state, whose order, uneven filling of the orbitals or slight distortion can give a site a gradient or an asymmetry that the structure's symmetry forbids. Where it makes a site's atoms differ, the largest is given. An NQR line leaves out the hyperfine field of that order, which would split it.", "The gradient at Os depends on how its open d shell is filled, which spin–orbit coupling, left out here, can change. In our tests on four salts of Fe with nearly degenerate d orbitals, the splittings were mostly 1.6 to 3 times too large.", "The remaining notes are on the crystal's structure and ground state.", "Without a U, the gap in r²SCAN+rVV10 of a compound with moments on an open d shell can be several times too narrow.", "The magnetic orders were compared without spin–orbit coupling, which is strong on Os, and can change which is lowest.", "r²SCAN+rVV10 can choose the wrong magnetic order, or give one to a crystal that really has none."], "caution": "Some of these results are doubtful; see the notes after them.", "values": {"sites": {"Rb": {"Vzz_1e21_V_per_m2": 1.08, "asymmetry": 0.96, "isotope": "87Rb", "quadrupole_coupling_size_MHz": 3.49, "highest_NQR_line_MHz": 2.0}, "Os": {"Vzz_1e21_V_per_m2": 32.5, "asymmetry": 0.09, "Vzz_axis": "along a (towards a neighbouring Br)", "isotope": "189Os", "quadrupole_coupling_size_MHz": 677, "highest_NQR_line_MHz": 339}, "I": {"Vzz_1e21_V_per_m2": 55.1, "asymmetry": 0.22, "isotope": "127I", "quadrupole_coupling_size_MHz": 917, "highest_NQR_line_MHz": 273}, "Br1": {"Vzz_1e21_V_per_m2": 35.0, "asymmetry": 0.0, "isotope": "79Br", "quadrupole_coupling_size_MHz": 261, "highest_NQR_line_MHz": 131}, "Br2": {"Vzz_1e21_V_per_m2": 38.0, "asymmetry": 0.26, "isotope": "79Br", "quadrupole_coupling_size_MHz": 284, "highest_NQR_line_MHz": 143}}}, "structure": {"cell": {"a": 10.156, "b": 10.909, "c": 10.98}, "sites": [["Rb", "8f", 0.25, 0.25, 0.25], ["Os", "4a", 0, 0, 0], ["I", "8h", 0, 0.2476, 0], ["Br", "8g", 0.2426, 0, 0], ["Br", "8i", 0, 0, 0.2296]], "relaxed_in": "r²SCAN+rVV10", "starting_structure": "a calculated one from the Alexandria database"}, "ground_state": {"method": "r²SCAN+rVV10", "program": "dft", "energy_above_hull_meV_per_atom": 30, "magnetic_order": "antiferromagnetic"}, "notes_on_the_results": {"notes": ["By Löwdin's projections in the DFT code, Os's d orbitals hold 6.58 electrons, and dxy + dx²−y² − (dxz + dyz)/2 − dz² is +0.67, with z along the axis of Vzz. These counts move charge from anions to cations, so they compare only between sites with like neighbours, and to about 0.03 electron. A positive imbalance makes Vzz more positive, but uneven p orbitals, which aren't counted, often outweigh it.", "Where the asymmetry is near 1, Vzz's sign and axis say little.", "The remaining notes are on the crystal's structure and ground state.", "The crystal's relaxation began in space group I4/mmm with 9 atoms in the primitive cell, and didn't keep that symmetry.", "Against the structure on which the magnetic orders were first compared, the lowest one's relaxation strains the crystal by up to 4.6% and shifts atoms by up to 0.09 Å.", "By the formula's charges, its Os has four 5d electrons, and in an octahedron spin–orbit coupling usually leaves such an ion with no moment (J = 0). So the real crystal may well have no moments on Os, and no order of them. In our tests K₂OsBr₆ and Ba₂YIrO₆ kept their moments even with the coupling, though both are really non-magnetic (Warzanowski et al., doi:10.1103/PhysRevB.108.125120, 2023; and Hammerath et al., arXiv:1707.06027, 2017)."]}, "run_times": {"this_property": ["r²SCAN+rVV10 single point with electric field gradients (18 atoms, 64 k-points, spin-polarised): 4.2 min on 4 vCPUs (Intel Xeon).", "r²SCAN+rVV10 single point (18 atoms, 64 k-points, spin-polarised): 55 s on 16 vCPUs (Intel Xeon).", "Together these used 31 vCPU-minutes."]}}